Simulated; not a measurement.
{"formula": "C4H12CuN8", "space_group": "P-1", "property": "magnetic ground state among collinear orders", "method": {"name": "r²SCAN+rVV10", "program": "dft", "known_error": "On insulators without a U in our tests, it told rightly whether a magnet has a net moment or is an antiferromagnet in 124 of 135, missed measured ordered moments by 0.4 μB on average, and gave an order to 9 of 22 that really have none. Its competing phases and elements may have used any of our builds. Put on one zero, their energies agreed within 0.13 meV per atom in nine of ten, but about one magnetic run in fifty ended in another state."}, "notes": ["The moments are spins alone, and a site's is that within a sphere whose radius is about 0.4 of its atom's shortest bond.", "A label such as N4 counts that element's sites, in the structure's order.", "r²SCAN makes azides too stable beside N₂. So an azide can seem stable though the real one would release energy by giving off N₂.", "Without a U, the gap in r²SCAN+rVV10 of a compound with moments on an open d shell can be several times too narrow."], "caution": "Some of these results are doubtful; see the notes after them.", "values": {"magnetic_order": "antiferromagnetic", "kind_of_order_is_decided_in_this_method": true, "net_moment_μB_per_formula_unit": 0.0, "site_moments_μB": {"Cu": [0.58, -0.58], "N4": [0.03, -0.03], "N5": [0.04, -0.04]}, "list_of_orders": [{"order": "the ground state's order (spins opposed in all of the Cu–Cu pairs at 3.23 Å, none at 5.42 Å, none at 5.78 Å, all at 5.82 Å and none at 8.75 Å)", "energy_meV_per_magnetic_atom": -2.8}, {"order": "spins opposed in all of the Cu–Cu pairs at 3.23 Å, all at 5.42 Å, all at 5.78 Å, all at 5.82 Å and none at 8.75 Å", "energy_meV_per_magnetic_atom": -2.7}, {"order": "spins opposed in none of the Cu–Cu pairs at 3.23 Å, none at 5.42 Å, all at 5.78 Å, all at 5.82 Å and none at 8.75 Å", "energy_meV_per_magnetic_atom": -2.5}, {"order": "spins opposed in none of the Cu–Cu pairs at 3.23 Å, all at 5.42 Å, none at 5.78 Å, all at 5.82 Å and none at 8.75 Å", "energy_meV_per_magnetic_atom": -2.4}, {"order": "parallel spins", "energy_meV_per_magnetic_atom": 0}]}, "structure": {"cell": {"a": 6.665, "b": 7.089, "c": 9.967, "alpha": 109.15, "beta": 93.19, "gamma": 101.29}, "sites": [["Cu", "2i", 0.1898, 0.1986, 0.0607], ["C", "2i", 0.1341, 0.2347, 0.363], ["C", "2i", 0.1409, 0.5615, 0.3101], ["C", "2i", 0.2189, 0.4651, 0.4116], ["C", "2i", 0.4426, 0.118, 0.2845], ["N", "2i", 0.1098, 0.2628, 0.8835], ["N", "2i", 0.1769, 0.9084, 0.9346], ["N", "2i", 0.2241, 0.2619, 0.7955], ["N", "2i", 0.2256, 0.4974, 0.1734], ["N", "2i", 0.229, 0.1209, 0.2403], ["N", "2i", 0.2997, 0.8141, 0.9527], ["N", "2i", 0.3301, 0.2638, 0.7073], ["N", "2i", 0.4175, 0.7184, 0.9656], ["H", "2i", 0.0273, 0.4851, 0.7126], ["H", "2i", 0.032, 0.8027, 0.6712], ["H", "2i", 0.1614, 0.1805, 0.4522], ["H", "2i", 0.1409, 0.9738, 0.2019], ["H", "2i", 0.1752, 0.5351, 0.5174], ["H", "2i", 0.1823, 0.7294, 0.3594], ["H", "2i", 0.1624, 0.5558, 0.105], ["H", "2i", 0.3811, 0.5597, 0.1905], ["H", "2i", 0.3875, 0.5018, 0.4248], ["H", "2i", 0.453, 0.0821, 0.3832], ["H", "2i", 0.4562, 0.7328, 0.6974], ["H", "2i", 0.4953, 0.0028, 0.2012]], "relaxed_in": "r²SCAN+rVV10", "starting_structure": "a measured one from the Crystallography Open Database"}, "ground_state": {"method": "r²SCAN+rVV10", "program": "dft", "energy_above_hull_meV_per_atom": 261}, "notes_on_the_results": {"notes": ["By their coarse meshes of k-points, the list's energies can be several meV off.", "Some of its opposed spins lie within one molecule or ion, so they may only be paired there, with no long-range order.", "The crystal's relaxation moved far from the starting structure.", "Its volume ends 8% smaller than in the measured structure from which it began. The calculation leaves out thermal and zero-point expansion.", "Spins are opposed in all of the Cu–Cu pairs at 3.23 Å. The spins form alternating (111) layers, 3.4 Å apart.", "This is the lowest state found from 22 collinear starts. The list's distances and energies, per Cu, are from rougher runs with fewer k-points, on the structure relaxed from parallel spins. With the full k-points, and relaxed only where that promised a gain, this state lies 2.3 meV per Cu below parallel spins. Relaxing this order promised next to no gain, so its structure is the one to which the parallel start relaxed. The list leaves out further states, from −2.0 up."]}}